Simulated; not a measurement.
{"material": "amorphous Si₅₄Ca₃₅La₁₁ oxide", "nominal_atomic_percent": {"Ca": 13.49, "La": 4.24, "O": 61.46, "Si": 20.81}, "how_its_cells_were_made": "The learned potential PET-MAD-S 1.6 cooled 6 melts of about 99 atoms (starting temperature 3200 to 4000 K) at 71 to 88 K/ps, with its pressure corrected to DFT's, to 45% of their starting temperature, and then to 300 K in a few ps. VASP, in r²SCAN+rVV10 without spin, then relaxed each glass's atoms and volume at 0 K. Springs kept the hot anions from pairing. So fast a quench leaves more disorder than a real glass has, and the composition may really crystallise or unmix.", "cell": "Number 4 of 6. One cell's values scatter about the glass's.", "atoms_in_the_cell": {"Ca": 13, "La": 4, "O": 61, "Si": 21}, "structure": {"method": "A learned potential's quench, last relaxed in r²SCAN+rVV10 by our DFT code.", "cubic_cell_side_angstrom": 11.072, "positions_angstrom": {"Ca": [[9.31, 6.06, 8.39], [6.03, 10.7, 2.99], [0.65, 10.51, 1.95], [10.59, 2.58, 6.92], [5.42, 4.67, 4.74], [10.14, 7.54, 4.38], [7.25, 1.04, 5.82], [8.17, 9.03, 10.15], [10.31, 3.47, 10.75], [4.31, 7.16, 1.37], [1.46, 8.05, 10.35], [5.66, 3.45, 10.44], [2.03, 10.92, 8.11]], "La": [[2.76, 1.69, 4.5], [7.92, 1.28, 0.78], [2.44, 7.49, 6.83], [7.68, 4.83, 1.73]], "O": [[10.85, 6.31, 1.88], [1.39, 10.42, 4.21], [2.26, 6.37, 1.02], [0.12, 4.0, 8.59], [3.51, 9.12, 5.08], [5.85, 1.17, 10.56], [6.21, 9.78, 9.17], [1.55, 5.37, 3.55], [4.09, 10.69, 9.21], [10.84, 0.9, 8.98], [10.13, 9.82, 5.53], [5.96, 5.75, 0.19], [9.5, 9.73, 8.17], [5.87, 6.16, 2.96], [6.02, 3.12, 1.73], [3.57, 2.94, 0.88], [5.35, 8.65, 2.68], [1.18, 5.34, 6.41], [4.98, 7.83, 10.06], [3.92, 3.57, 3.44], [10.03, 9.08, 2.64], [1.37, 2.08, 10.67], [7.72, 9.85, 1.36], [9.14, 2.74, 4.99], [9.26, 2.86, 2.32], [10.3, 5.14, 4.64], [0.71, 0.76, 6.23], [5.3, 5.48, 8.84], [7.71, 4.86, 4.3], [9.58, 5.53, 10.83], [10.34, 0.9, 0.55], [5.88, 10.37, 5.27], [7.85, 0.98, 3.51], [1.72, 1.57, 2.22], [7.97, 3.32, 10.89], [4.13, 5.4, 6.44], [5.88, 1.05, 7.88], [10.36, 8.1, 10.8], [5.46, 2.53, 5.76], [7.77, 8.16, 3.56], [1.24, 10.45, 10.6], [8.37, 0.23, 9.78], [9.81, 7.54, 6.67], [2.98, 8.58, 8.83], [8.92, 1.1, 7.26], [0.85, 9.17, 7.33], [4.83, 8.74, 7.27], [2.45, 8.91, 2.44], [0.72, 6.6, 8.63], [4.54, 3.23, 8.18], [8.51, 7.32, 1.32], [1.04, 3.19, 5.06], [2.69, 4.98, 8.56], [4.49, 1.16, 2.77], [7.45, 7.02, 9.33], [8.92, 4.49, 6.81], [5.73, 7.67, 5.13], [3.38, 1.24, 6.82], [10.45, 0.82, 3.85], [1.32, 7.85, 4.74], [1.09, 4.02, 1.27]], "Si": [[8.54, 8.75, 2.2], [1.97, 2.62, 1.06], [5.08, 9.07, 5.69], [2.22, 8.97, 4.0], [1.25, 5.54, 1.93], [4.17, 4.8, 7.91], [0.82, 4.74, 4.88], [6.02, 6.55, 9.86], [6.2, 7.62, 3.56], [4.76, 1.99, 7.11], [0.07, 11.0, 5.04], [9.33, 0.26, 8.52], [0.41, 0.72, 10.51], [9.93, 6.84, 0.59], [10.37, 8.99, 6.98], [8.91, 4.39, 5.23], [5.63, 0.24, 9.29], [9.2, 1.87, 3.58], [1.12, 5.14, 8.12], [4.58, 9.06, 8.92], [4.55, 2.69, 2.24]]}}, "density": {"method": "The volume that VASP's r²SCAN+rVV10 gave after the learned potential's quench.", "known_error": "It was 4% from the measured density (root mean square) in 45 oxide glasses and dense films.", "g_per_cm3": 3.23}, "thermal_conductivity": {"method": "Calculated by the harmonic theory of Allen and Feldman, in r²SCAN+rVV10 without spin, by our plane-wave PAW DFT code. That relaxed the cell's atoms again at its volume, to 0.003 eV/Å, and found its force constants by perturbation theory, at 500 eV and Γ. They were interpolated to 4×4×4 wavevectors, with the long-ranged forces of the Born charges. A mode's diffusivity sums its couplings to the others by the heat flux, and we gave that sum's delta function a Gaussian's standard deviation of 1.3 meV, which is four spacings of the lower half of the modes. The modes have Bose–Einstein statistics, and the structure is frozen at every temperature. Anharmonicity, the long free paths of sound waves, any electrons' heat and a film's interfaces are left out.", "known_error": "It usually reads low, and it failed its check on films. For about 55 bulk oxide glasses at room temperature, it gave a median 0.8 of the measured value, and 0.65 to 1.1 for eight in ten. About a quarter of those were measured as diffusivities, which we multiplied by our own heat capacities. For 19 oxide and nitride films the median was 0.8 too, but that range was 0.5 to 1.6, and it predicted the changes between one laboratory's films no better than assuming none. In–Zn and In–Ga–Zn oxides read 0.45 to 0.75, and no oxide of Hf or Zr could be checked. Other temperatures are nearly unchecked, and the cold values can be much lower still, as Si₃N₄'s was at 100 K.", "at_300_k_w_per_m_k": 0.76, "along_x_y_and_z_at_300_k_w_per_m_k": [0.765, 0.796, 0.719], "by_temperature_w_per_m_k": {"100 K": 0.411, "150 K": 0.556, "200 K": 0.649, "250 K": 0.713, "300 K": 0.76, "400 K": 0.821, "500 K": 0.859, "600 K": 0.883}}, "dielectric_response": {"method": "Perturbation theory in r²SCAN+rVV10 by our DFT code, on a shifted 2×2×2 mesh, with the ions' part from the harmonic modes at Γ. One soft mode can dominate that part in a cell.", "known_error": "These weren't themselves checked against measurements. In 356 oxide cells both constants were a median 2% above those of a method in VASP, whose static constant erred by about 25% against measured oxides. That one was 1.6 to 1.8 times too high for five of nine films with much La or Zr, and only 0.4 to 0.6 of the four highest measured constants, those of Nb₂O₅, SrTa₂O₆, LaLuO₃ and a bismuth borate.", "electronic_dielectric_constant": 2.78, "static_dielectric_constant": 8.24, "mean_born_charges_e": {"Ca": 2.38, "La": 3.83, "O": -1.83, "Si": 3.11}}, "run_times": ["r²SCAN+rVV10 relaxation, perturbation theory with a field and Allen–Feldman sums in our DFT code (99 atoms): 484 s on 16 vCPUs (AMD EPYC)."]}